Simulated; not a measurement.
{"formula": "PbO", "space_group": "Cmce", "property": "one free layer's structure and bands, and the energy to peel it off the crystal", "method": {"name": "r²SCAN+rVV10, with HSE06 for the gap that is marked so", "program": "dft", "known_error": "In our tests its exfoliation energies lay within the wide scatter of measurements for three crystals and 35% under the one measurement for a fourth, the gaps of 11 monolayers were on average a fifth narrower than tunnelling spectra give on a substrate (which itself narrows them), and the ionisation energies of three dichalcogenides were within 0.15 eV of the usual values on a substrate, so that with the narrow gaps their affinities came out 0.4 to 0.6 eV too large, while wide-gap BN's ionisation energy was 1.5 eV too small. Those tests were all without HSE06."}, "notes": ["Here k is in the reciprocal vectors of the layer's cell.", "The layer's other figures leave out spin–orbit coupling.", "The layer was relaxed with about 14 Å of vacuum between its images, keeping its symmetry, and wasn't tested for distortions or unstable vibrations. Its cell is converged to about 0.3% by its stress, with any steps made between relaxations in fixed cells.", "The space group and the ground state are the bulk crystal's, as are the sizes of the errors in the later notes, though their warnings about the method hold for the layer too.", "The remaining notes are on the crystal's structure and ground state.", "The gap in r²SCAN+rVV10 is typically 20 to 30% too narrow, by our tests.", "With spin–orbit coupling a gap in r²SCAN+rVV10 is usually too narrow, so it needn't be nearer the real one than the gap without."], "caution": "Some of these results are doubtful; see the notes after them.", "values": {"exfoliation_energy_meV_per_Å2": 22.7, "exfoliation_energy_meV_per_atom": 70, "layer_band_gap_eV": 2.93, "layer_gap_is_direct": null, "layer_least_direct_gap_eV": 2.98, "layer_least_direct_gap_at": "a point near k = (0.43, −0.01)", "layer_band_gap_hse06_eV": 3.48, "layer_band_gap_with_spin_orbit_eV": 2.71, "layer_ionisation_energy_eV": 5.09, "layer_electron_affinity_eV": 2.16, "layer_magnetic_order": "none", "layer_thickness_between_outermost_nuclei_Å": 2.77, "layer_strain_when_freed_percent": {"least": -0.4, "greatest": 0.0}, "layer_spacing_in_the_crystal_Å": 6.03, "shortest_contact_between_layers_Å": 3.85}, "structure": {"free_layer": {"layer_group_in_its_standard_setting": "cm2e", "cell": {"a": 3.515, "b": 3.515, "gamma": 92.38}, "columns": ["element", "x", "y", "height_Å"], "atoms": [["Pb", 0.2602, 0.2398, -1.387], ["Pb", 0.7602, 0.7398, 1.387], ["O", 0.8173, 0.6827, -0.806], ["O", 0.3173, 0.1827, 0.806]], "relaxed_in": "r²SCAN+rVV10"}, "bulk_crystal": {"cell": {"a": 4.867, "b": 5.093, "c": 12.068}, "sites": [["Pb", "8f", 0, 0.2405, 0.1352], ["O", "8f", 0, 0.1819, 0.3175]], "relaxed_in": "r²SCAN+rVV10", "starting_structure": "a calculated one from the Open Quantum Materials Database"}}, "ground_state": {"method": "r²SCAN+rVV10", "program": "dft", "energy_above_hull_meV_per_atom": 35, "magnetic_order": "none"}, "notes_on_the_results": {"notes": ["The layer's gap comes out indirect, with its valence top at a point near k = (0.39, 0) and its conduction bottom at a point near k = (0.44, 0), but by under 0.1 eV, too little for the method to settle.", "In HSE06, by the DFT code, at the same positions and without spin–orbit coupling, the layer's gap is 3.48 eV, direct or nearly so. The crystal's gap in HSE06 is 2.55 eV.", "In the DFT code's r²SCAN+rVV10, the layer's gap is 2.71 eV with spin–orbit coupling and 2.93 eV without.", "The shortest contact between the crystal's layers is Pb–O, which may be partly a chemical bond, unlike those in the van der Waals crystals of our tests.", "The remaining notes are on the crystal's structure and ground state.", "The crystal lies 35 meV per atom above another structure of this formula, a measured one (COD 9012701) in space group P4/nmm."]}, "run_times": {"this_property": ["r²SCAN+rVV10 single point, 6 runs: from 5 s (4 atoms, 32 k-points, cell with vacuum) to 15 s (8 atoms, 147 k-points) on 4 vCPUs (Intel Xeon), summing to 59 s.", "r²SCAN+rVV10 relaxation in a fixed cell, 4 runs (4 atoms, 49 k-points, cell with vacuum): from 9 s (4 steps) to 11 s (5 steps) on 4 vCPUs (Intel Xeon), summing to 39 s.", "r²SCAN+rVV10 single point with band energies, 6 runs (4 atoms, cell with vacuum): from 7 s (49 k-points, bands at 15 k-points) to 15 s (49 k-points, bands at 69 k-points) on 4 vCPUs (Intel Xeon), summing to 61 s.", "HSE06 single point with band energies, 2 runs (bands at 5 k-points): 14 s (4 atoms, 50 k-points) and 15 s (8 atoms, 98 k-points) on 16 vCPUs (Intel Xeon).", "r²SCAN+rVV10+SOC single point with band energies (4 atoms, 32 k-points, bands at 15 k-points, cell with vacuum): 13 s on 4 vCPUs (Intel Xeon).", "r²SCAN+rVV10+SOC single point with band energies (4 atoms, 32 k-points, with a search for the band edges over many further k-points, cell with vacuum): 8 s on 16 vCPUs (Intel Xeon).", "Together these used 21 vCPU-minutes."]}}